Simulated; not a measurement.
{"formula": "SnSe2", "space_group": "P-3m1", "property": "point defect", "of": {"defect": "interstitial Se"}, "method": {"name": "r²SCAN+rVV10 supercell at one k-point, searched from several starting structures in PBEsol, corrected for its size, and set against HSE06's band edges", "program": "VASP 6.6.1, with our DFT code for the band edges and the permittivity, and pydefect 0.10.1 for the correction", "known_error": "This sort of defect wasn't checked systematically, but donors' levels deeper than 0.1 eV were 0.4 eV from measured ones on average, and anion vacancies' 0.6 eV; formation energies were 0.5 eV off for Schottky and Frenkel pairs, nearly all in halides, and a like calculation of neutral oxygen vacancies was 0.8 eV off."}, "notes": ["Charges from +2 to −2 were calculated, in a supercell of 54 atoms whose images lie 11.5 Å apart. There, at one mean-value k-point, away from Γ, VASP relaxed 20 defect structures with PBEsol, and then, with r²SCAN+rVV10, the best at each charge that the defect held. A relaxation stops, often at its first step in the second functional, once it is predicted to gain under 4 meV more in the first or 8 meV in the second, and that gain is counted. One that runs out of steps may have up to 50 meV left. The size correction (after Kumagai and Oba) uses a static permittivity of 8 to 21 by axis.", "Each charge's spin was chosen in PBEsol, at a k-point that splits degenerate levels, so a higher one may be the true one. Only the nearest neighbours are listed, so longer bonds may be left out."], "caution": "Some of these results are doubtful; see the notes after them.", "values": {"host_band_gap_eV": 1.3, "stable_charges": [2, 0], "transition_levels": [{"charges": "+2/0", "above_valence_band_eV": 0.64, "below_conduction_band_eV": 0.66}], "formation_energy_with_fermi_level_at_valence_band_top_eV": {"+2": -0.22, "+1": 0.59, "0": 1.06}, "formation_energy_with_fermi_level_in_mid_gap_eV": 1.06, "growth_for_these_energies": {"favours_the_defect": "most", "chemical_potentials_from_elements_at_0_K_eV": {"Se": 0.0}, "in_equilibrium_with": ["elemental Se"]}, "opposite_growth": {"chemical_potentials_from_elements_at_0_K_eV": {"Se": -0.37}, "in_equilibrium_with": ["solid SnSe from the Materials Project"], "adds_to_formation_energy_eV": 0.37}, "capture_of_a_carrier": {"charge_before": 1, "captures": "hole", "zero_phonon_line_eV": 0.81, "relaxation_energy_eV": 0.86, "mean_phonon_energy_meV": null, "huang_rhys_factor": null, "classical_barrier_to_nonradiative_capture_eV": null, "emission_peak_if_radiative_eV": null, "emission_width_at_300_K_eV": null}}, "structure": {"cell": {"a": 3.825, "c": 6.232}, "sites": [["Sn", "1a", 0, 0, 0], ["Se", "2d", "1/3", "2/3", 0.2529]], "relaxed_in": "r²SCAN+rVV10", "starting_structure": "a measured one from the Crystallography Open Database"}, "ground_state": {"method": "r²SCAN+rVV10", "program": "our DFT code", "energy_above_hull_meV_per_atom": 0, "magnetic_order": "none"}, "notes_on_the_results": {"notes": ["Aligned by the mean electrostatic potential, HSE06's valence-band top lies 0.24 eV below r²SCAN+rVV10's, and its conduction-band bottom 0.16 eV above r²SCAN+rVV10's, whose gap is 0.90 eV with the supercell's settings. These values leave out spin–orbit coupling, which narrows the ground state's gap by 0.03 eV. Unless it is said below, a deep level stays put while those edges move, so its depth changes by that edge's shift.", "The level (+2/0) takes more than one electron at once (negative U), and there the charge +1 lies 0.17 eV higher.", "At a charge of 0, it has 2 Se at 2.48 to 2.55 Å and 1 Sn at 2.56 Å. At a charge of +2, it has 3 Se at 2.36 to 2.72 Å.", "At a charge of +1 the defect can capture a hole from the valence-band top, which frees 0.81 eV. The atoms then rearrange, by 19.8 amu^½ Å in mass-weighted distance, and give 0.86 eV to phonons, which is more than that, so it gives off no light. Of that relaxation, 0.24 eV is the correction for the cell's size, mostly for the ions' polarisation beyond it. The motion and its forces are only those within the cell. An atom moves by 1.5 Å or more, so that distance is too long if a like site lies nearer. By the forces that set off that motion, the phonons' mean energy is 10 meV, and so the Huang–Rhys factor is 84. The two states' parabolas cross 0.00 eV up, which is the classical barrier to capture without light. Any error in HSE06's gap passes into these energies. This capture is at the level (+2/+1), 0.81 eV above the valence-band top and 0.50 eV below the conduction-band bottom. That isn't among the levels above, since the state at a charge of +1 misses being stable by 0.17 eV where it comes nearest. In that state, with one unpaired electron and 64% of the atoms' spin on two Se, it has 2 Se at 2.48 to 2.57 Å and 1 Sn at 2.59 Å. One pair of parabolas doesn't describe so long a move, so the phonons' energy, the Huang–Rhys factor and the barrier can't be trusted. In our tests in GaN, this method's emission peaks were 0.15 to 0.9 eV too low.", "With the Fermi level at the valence-band top, the formation energy is 5.26 eV at a charge of −2. By these runs that charge is never stable, and in a larger cell the defect may not keep it.", "With the Fermi level less than 0.11 eV above the valence-band top its energy is below zero, so it would form until it had pushed the Fermi level back.", "The remaining notes are on the crystal's structure and ground state.", "At its size, the gap in r²SCAN+rVV10 is typically 20 to 40% too narrow, by our tests, and can be under half the real one."]}, "run_times": {"this_property": ["Our DFT code, r²SCAN single point, 2 runs (3 atoms): 4 s (144 k-points) and 5 s (576 k-points) on 4 vCPUs (AMD EPYC).", "Our DFT code, r²SCAN single point with band energies, 4 runs (3 atoms): from 4 s (320 k-points, bands at 36 k-points) to 6 s (320 k-points, bands at 192 k-points) on 4 vCPUs (AMD EPYC), summing to 19 s.", "Our DFT code, HSE06 single point with band energies (3 atoms, 240 k-points, bands at 5 k-points): 42 s on 16 vCPUs (AMD EPYC).", "Our DFT code, r²SCAN DFPT Γ-point phonons, permittivity and Born charges with their ground state (3 atoms, 320 k-points, 320-point k-mesh for the density and further k-points of its own for the field's response): 48 s on 4 vCPUs (AMD EPYC).", "pydefect, finite-size charge corrections, 19 runs: 2 to 3 s each on 4 vCPUs, summing to 39 s.", "Its runs, timed or not, include those on the perfect crystal, and any on an element, but not those behind its hull of competing phases."]}}